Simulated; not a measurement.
{"formula": "Ca2Zn3Al6", "space_group": "P-62m", "property": "Bader charges", "method": {"name": "r²SCAN, with Bader's analysis of the density", "program": "our DFT code", "known_error": "In our tests on over 100 crystals, our DFT code's and VASP's mean charges of an element differed by 0.01 e in the median, and by about 0.3 e at most, in perchlorates, where our DFT code's match a calculation with all the electrons."}, "notes": ["Sites are numbered by element in the order of the structure's list, and are given only where an element's atoms differ by 0.05 e or more.", "A Bader charge is not an oxidation state: in a salt it's usually smaller, and in an alloy it also counts how the atoms share the space.", "Our own script averages the atoms' charges, and gives any maximum of the density on a bond between two like atoms of a non-metal or metalloid to those atoms.", "Electrons between the atoms, as in an electride, count as an atom's unless the density has a maximum there."], "values": {"mean_charges_e": {"Ca": 1.38, "Zn": -1.82, "Al": 0.45}, "charges_of_unlike_sites_e": {"Al1": 0.37, "Al2": 0.53}, "mean_basin_volumes_Å3": {"Ca": 14.6, "Zn": 28.3, "Al": 17.0}}, "structure": {"cell": {"a": 7.712, "c": 4.19}, "sites": [["Ca", "2c", "1/3", "2/3", 0], ["Zn", "3g", 0.375, 0, 0.5], ["Al", "3f", 0.1961, 0, 0], ["Al", "3g", 0.7044, 0, 0.5]], "relaxed_in": "r²SCAN", "starting_structure": "a calculated one from the Alexandria database"}, "ground_state": {"method": "r²SCAN", "program": "our DFT code", "energy_above_hull_meV_per_atom": 25, "magnetic_order": "none"}, "run_times": {"this_property": ["Our DFT code, r²SCAN single point with Bader charges (11 atoms, 588 k-points): 29 s on 4 vCPUs (AMD EPYC)."]}}